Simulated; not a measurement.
{"formula": "GeSi", "space_group": "F-43m", "property": "point defect", "of": {"defect": "Pd on Ge's site"}, "method": {"name": "r²SCAN supercell at one k-point, searched from several starting structures in PBEsol, corrected for its size, and set against HSE06's band edges, with the energies from a larger supercell of 256 atoms", "program": "VASP 6.6.1, with our DFT code for the band edges and the permittivity, and pydefect 0.10.1 for the correction", "known_error": "Twenty-nine levels of Ti to Cu, nearly all in tetrahedral semiconductors, were 0.2 eV from measured ones on average, but both in gaps of over 3.5 eV were 0.8 too high; formation energies were 0.5 eV off for Schottky and Frenkel pairs, nearly all in halides, and a like calculation of neutral oxygen vacancies was 0.8 eV off; those tests had no larger supercell and no 4d or 5d guest. None of our checks against measurement used the larger supercell that is used here, or its k-point."}, "caution": "Some of these results are doubtful; see the notes after them.", "values": {"host_band_gap_eV": 1.1, "stable_charges": null, "transition_levels": [{"charges": "0/-1", "above_valence_band_eV": null, "below_conduction_band_eV": null}, {"charges": "-1/-2", "above_valence_band_eV": null, "below_conduction_band_eV": null}], "formation_energy_with_fermi_level_at_valence_band_top_eV": {"0": null, "-1": 2.82, "-2": 3.73, "-3": 5.23}, "formation_energy_with_fermi_level_in_mid_gap_eV": null, "growth_for_these_energies": {"favours_the_defect": "most", "chemical_potentials_from_elements_at_0_K_eV": {"Pd": -1.02, "Ge": 0.0}, "in_equilibrium_with": ["the phases into which the crystal would decompose, in its place", "elemental Ge", "elemental Si", "solid Pd₂Si from the Materials Project"]}, "unpaired_electrons": {"0": null, "-1": 1, "-2": 0}}, "structure": {"cell": {"a": 5.545}, "sites": [["Ge", "4a", 0, 0, 0], ["Si", "4c", 0.25, 0.25, 0.25]], "relaxed_in": "r²SCAN", "starting_structure": "a calculated one from the Materials Project"}, "ground_state": {"method": "r²SCAN", "program": "our DFT code", "energy_above_hull_meV_per_atom": 13, "magnetic_order": "none"}, "notes_on_the_results": {"notes": ["Charges from 0 to −4 were calculated, in a supercell of 54 atoms whose images lie 11.8 Å apart. There, at one mean-value k-point, away from Γ, VASP relaxed 18 defect structures with PBEsol, and then, with r²SCAN, the best at each charge that the defect held. A relaxation stops, often at its first step in the second functional, once it is predicted to gain under 4 meV more in the first or 8 meV in the second, and that gain is counted. One that runs out of steps may have up to 50 meV left. The size correction (after Kumagai and Oba) uses a static permittivity of 13.0.", "Aligned by the mean electrostatic potential, HSE06's valence-band top lies 0.20 eV below r²SCAN's, and its conduction-band bottom 0.13 eV above r²SCAN's, whose gap is 0.78 eV with the supercell's settings. Unless it is said below, a deep level stays put while those edges move, so its depth changes by that edge's shift.", "With r²SCAN, VASP also relaxed the states that come within 1 eV of being stable in a larger supercell, of 256 atoms whose images lie 19.2 Å apart, and corrected them likewise. That changed their energies by +0.45 eV at 0, +0.46 eV at −1, +0.33 eV at −2 and +0.04 eV at −3. That cell is body-centred cubic, and its one k-point, the zone's corner P, at (¼, ¼, ¼), keeps the whole symmetry of a tetrahedral site. The first cell's k-point doesn't, and so it splits degenerate levels, and can lower a defect's energy and distort it falsely. So a distortion that is described here may be partly or wholly false. The results include those changes, while the structures and the energy of any state that wasn't run there are the first cell's. Counting from the valence-band top, the first cell alone gave (0/−1) at 0.76 eV; (−1/−2) at 1.04 eV. Not all of that is settled. A still larger cell might move (−1/−2) and the formation energy by up to as much again, either way.", "Only one spin was run at each charge in the larger supercell. At a charge of 0, a state with more unpaired electrons may lie as low there or lower, and would then move any level beside that charge. So near a band edge, and at so high a charge, (−1/−2) may not lie in the gap at all, given the error of the correction for the cell's size. In the larger supercell the last filled orbital at a charge of 0 is the defect's own, and lies in the gap, so a charge of +1 may well be stable too. That leaves the list of stable charges and the level (−1/−2) unsettled.", "At a charge of −2, it has 4 Si at 2.29 Å, where Ge had 4 Si at 2.40 Å. At a charge of −1, with one unpaired electron and 36% of the atoms' spin on one Pd, it has 4 Si at 2.32 Å, where Ge had 4 Si at 2.40 Å. At a charge of 0, it has 4 Si at 2.31 to 2.38 Å, where Ge had 4 Si at 2.40 Å.", "These energies put the crystal 13 meV per atom above its competing phases of other formulas, which is within the functional's error, so it is taken as level with them, which narrows the chemical potentials' range or fixes them.", "No figures are given for its capture of a hole at a charge of −1, since the atoms' relaxation between the two charges was calculated only in the first supercell, whose k-point can distort them falsely.", "Where Pd has a partly filled d or f shell, its levels are less sure, since r²SCAN misplaces such a shell. No run was made at a positive charge, since the search stops where PBEsol shows no level of the defect's own for more holes, so such a state isn't ruled out.", "This method gives each carrier all of its band edge's move from r²SCAN to HSE06, or none of it, though a carrier may really take a part. Carriers that several atoms near the defect share, or that spread widely only in the larger supercell, are given none, which may leave the calculated state too low at a charge of 0 and −1. Carriers in a wide orbital are given all of it, which raises the calculated state by 0.3 eV at a charge of −4, and may be too much. So the energy at a charge of 0 or −4 turns on that, and isn't settled. That leaves the list of stable charges, the formation energy in mid-gap and the level (0/−1) unsettled.", "These numbers aren't settled, and are only for information. The charges that came out stable are 0, −1 and −2. With the Fermi level at the valence-band top, the formation energy came out at 2.05 eV at a charge of 0 and 7.62 eV at −4. Counted from the valence-band top, the runs put the level (0/−1) at 0.77 eV and the level (−1/−2) at 0.91 eV. In mid-gap the formation energy came out at 2.05 eV.", "At a charge of −3, where it isn't stable, the last carriers may be the band's own, which only so small a cell holds near the defect. Each charge's spin was chosen at a k-point that splits degenerate levels, and in PBEsol unless another came close there, so a higher one may be the true one. Only the nearest neighbours are listed, so longer bonds may be left out.", "Another form of this crystal is 5 meV per atom lower, so this one may be unstable to a distortion that this supercell can't hold.", "The remaining notes are on the crystal's structure and ground state.", "At its size, the gap in r²SCAN is typically 20 to 40% too narrow, by our tests, and can be under half the real one."]}, "run_times": {"this_property": ["Our DFT code, r²SCAN single point (2 atoms, 6×6×6 k-mesh): 2 s on 4 vCPUs (AMD EPYC 9R05).", "Our DFT code, HSE06 single point with band energies (2 atoms, 7×7×7 k-mesh, bands at 3 k-points): 6 s on 16 vCPUs (AMD EPYC).", "Our DFT code, r²SCAN single point with band energies (2 atoms, 432 k-points, bands at 4 k-points): 3 s on 4 vCPUs (Intel Xeon 6975P-C).", "Our DFT code, r²SCAN DFPT Γ-point phonons, permittivity and Born charges with their ground state (2 atoms, 7×7×7 k-mesh, 10×10×10 k-mesh for the density and further k-points of its own for the field's response): 12 s on 4 vCPUs (Intel Xeon 6975P-C).", "pydefect, finite-size charge corrections, 23 runs: 1 to 5 s each on 4 vCPUs, summing to 65 s.", "Its runs, timed or not, include those on the perfect crystal, and any on an element, but not those behind its hull of competing phases."]}}